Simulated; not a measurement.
{"formula": "HfSn2", "space_group": "Fddd", "property": "Mössbauer parameters", "of": {"nucleus": "119Sn"}, "method": {"name": "r²SCAN", "program": "dft", "known_error": "In our tests its isomer shifts missed 27 measured ones by 0.12 mm/s on average, and its splittings were typically a quarter off, and too large for tin(II)."}, "notes": ["The parameters are for atoms at rest. Velocities are for the γ ray of 23.87 keV. The splitting has the sign of eQVzz, for the excited level's tabulated quadrupole moment Q of −132 mb (Stone, IAEA, INDC(NDS)-0833, 2021).", "The isomer shift is against CaSnO₃ or SnO₂, from the density at the nucleus by a straight line that is fitted to the measured shifts of 27 sites. How well it ranks similar crystals hasn't been tested.", "Spin–orbit coupling is left out, which can move the gradients at and beside Hf and Sn. In our tests it moved some heavy elements' by next to nothing, and Bi's in Bi₂Se₃ by over half."], "structure": {"origin_choice": 2, "cell": {"a": 5.669, "b": 9.582, "c": 9.874}, "sites": [["Hf", "8a", 0.125, 0.125, 0.125], ["Sn", "16f", 0.125, 0.4554, 0.125]], "relaxed_in": "r²SCAN", "starting_structure": "a calculated one from the Alexandria database"}, "values": {"sites": {"Sn": {"isomer_shift_mm_per_s": 1.99, "quadrupole_splitting_mm_per_s": 1.39, "Vzz_1e21_V_per_m2": -15.9, "asymmetry": 0.58, "Vzz_axis": "at 16° to its shortest bond (to Hf)"}}}, "ground_state": {"method": "r²SCAN", "program": "dft", "energy_above_hull_meV_per_atom": 5, "magnetic_order": "none"}, "notes_on_the_results": {"notes": ["By Löwdin's projections, Sn's valence shell holds 1.37 s and 2.71 p electrons, of which the p orbital along the axis of Vzz holds 1.01 electrons, and the two across it 0.85 each on average. These counts move charge from anions to cations, so they compare only between sites with like neighbours, and to about 0.03 electron. In our tests an imbalance of under 0.2 electron followed the gradient poorly. In a few test crystals an s electron was worth about +3.6 mm/s of shift, and a p electron −0.4.", "The remaining notes are on the crystal's structure and ground state.", "The crystal lies 5 meV per atom above another structure of this formula, one from the Materials Project in space group P6_222."]}, "run_times": {"this_property": ["r²SCAN single point with electric field gradients (6 atoms, 2,880 k-points): 17 s on 16 vCPUs (AMD EPYC).", "r²SCAN single point with electric field gradients (6 atoms, 1,372 k-points): 27 s on 4 vCPUs (AMD EPYC).", "r²SCAN single point (6 atoms, 9×9×9 k-mesh): 26 s on 4 vCPUs (AMD EPYC).", "Together these used 8.1 vCPU-minutes."]}}